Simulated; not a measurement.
{"formula": "TaNb2Te4S2", "space_group": "P3m1", "property": "electric field gradients and quadrupole couplings", "method": {"name": "r²SCAN+rVV10", "program": "dft", "known_error": "In our tests on 74 crystals, none a known magnet or with a U, 83 quadrupole couplings lay typically 10% from the measured ones, but small ones can be far off, and in four salts with nearly degenerate d orbitals Fe's Mössbauer splittings were mostly 1.6 to 3 times too large."}, "notes": ["The gradients are for atoms at rest. Vzz is the tensor's principal value of largest size. A coupling is the size of eQVzz/h, for the isotope's tabulated quadrupole moment Q (Stone, IAEA, INDC(NDS)-0833, 2021). A site's number counts its element's sites in the structure's order.", "Spin–orbit coupling is left out, which can move the gradients at and beside Ta and Te. In our tests it moved some heavy elements' by next to nothing, and Bi's in Bi₂Se₃ by over half.", "The gradients are those of the magnetic state, whose order, uneven filling of the orbitals or slight distortion can give a site a gradient or an asymmetry that the structure's symmetry forbids. Where it makes a site's atoms differ, the largest is given. An NQR line leaves out the hyperfine field of that order, which would split it.", "The remaining notes are on the crystal's structure and ground state.", "r²SCAN+rVV10 can give a metal moments that are too large, or that the real one lacks, and can choose the wrong order."], "caution": "The crystal's structure or ground state is in some doubt; see the notes after the results.", "structure": {"cell": {"a": 3.538, "c": 21.027}, "sites": [["Ta", "1a", 0, 0, 0], ["Nb", "1a", 0, 0, 0.342], ["Nb", "1b", "1/3", "2/3", 0.6849], ["Te", "1a", 0, 0, 0.5951], ["Te", "1a", 0, 0, 0.7748], ["Te", "1b", "1/3", "2/3", 0.2521], ["Te", "1b", "1/3", "2/3", 0.4318], ["S", "1b", "1/3", "2/3", 0.0709], ["S", "1b", "1/3", "2/3", 0.9287]], "relaxed_in": "r²SCAN+rVV10", "starting_structure": "a calculated one from the Alexandria database"}, "values": {"sites": {"Ta": {"Vzz_1e21_V_per_m2": -12.8, "asymmetry": 0.0, "isotope": "181Ta", "quadrupole_coupling_size_MHz": 984, "highest_NQR_line_MHz": 211}, "Nb1": {"Vzz_1e21_V_per_m2": -7.57, "asymmetry": 0.0, "Vzz_axis": "along c", "isotope": "93Nb", "quadrupole_coupling_size_MHz": 58.6, "highest_NQR_line_MHz": 9.77}, "Nb2": {"Vzz_1e21_V_per_m2": -7.72, "asymmetry": 0.0, "Vzz_axis": "along c", "isotope": "93Nb", "quadrupole_coupling_size_MHz": 59.7, "highest_NQR_line_MHz": 9.96}, "Te1": {"Vzz_1e21_V_per_m2": -12.9, "asymmetry": 0.0}, "Te2": {"Vzz_1e21_V_per_m2": -14.7, "asymmetry": 0.0}, "Te3": {"Vzz_1e21_V_per_m2": -15.1, "asymmetry": 0.0}, "Te4": {"Vzz_1e21_V_per_m2": -13.0, "asymmetry": 0.0}, "S1": {"Vzz_1e21_V_per_m2": -5.64, "asymmetry": 0.0, "isotope": "33S", "quadrupole_coupling_size_MHz": 9.47, "highest_NQR_line_MHz": 4.73}, "S2": {"Vzz_1e21_V_per_m2": -5.51, "asymmetry": 0.0, "isotope": "33S", "quadrupole_coupling_size_MHz": 9.24, "highest_NQR_line_MHz": 4.62}}}, "ground_state": {"method": "r²SCAN+rVV10", "program": "dft", "energy_above_hull_meV_per_atom": 108, "magnetic_order": "ferrimagnetic", "kind_of_order_is_decided_in_this_method": false}, "notes_on_the_results": {"notes": ["By Löwdin's projections, Nb1's d orbitals hold 4.36 electrons, and dxy + dx²−y² − (dxz + dyz)/2 − dz² is −0.11, with z along the axis of Vzz; Nb2's d orbitals hold 4.36 electrons, and dxy + dx²−y² − (dxz + dyz)/2 − dz² is −0.11, with z along the axis of Vzz. These counts move charge from anions to cations, so they compare only between sites with like neighbours, and to about 0.03 electron. A positive imbalance makes Vzz more positive, but uneven p orbitals, which aren't counted, often outweigh it.", "At Ta, Te1, Te2, Te3, Te4, S1 and S2, a coarser mesh of k-points may change the gradient by up to a quarter, or by 0.04 × 10²¹ V/m² where it is small.", "The remaining notes are on the crystal's structure and ground state.", "The magnetic order is undecided, since the lowest states are too close to rank with confidence."]}, "run_times": {"this_property": ["r²SCAN+rVV10 single point with electric field gradients, 2 runs (9 atoms, spin-polarised): 1.7 min (900 k-points) and 2.5 min (2,116 k-points) on 16 vCPUs (AMD EPYC).", "r²SCAN+rVV10 single point (9 atoms, 450 k-points, spin-polarised): 84 s on 16 vCPUs (AMD EPYC).", "Together these used 90 vCPU-minutes."]}}